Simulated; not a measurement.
{"formula": "CaLaGaO4", "space_group": "Pnma", "property": "phonon spectrum", "method": {"name": "harmonic phonons by finite displacements in r²SCAN", "program": "The DFT code for the forces and phonopy 4.13 for the interpolation, with our own scripts for the force constants and sums", "known_error": "In our tests of r²SCAN on insulators without moments, the highest optical frequency at Γ, without any longitudinal shift, was typically 1.3% from the measured one (91 crystals) and the entropy at 298 K 1.2% (62), with nine in ten within about 6 and 4%, but one soft polar mode was 30% too low."}, "notes": ["The force constants are from frozen waves at 8 distinct wavevectors, on a superlattice that is at least 10 Å across.", "The LO–TO splitting is from Born charges and ε∞ found by perturbation theory with r²SCAN.", "The optical frequencies at Γ are without the shift of the longitudinal modes.", "The sums over the modes are given whether or not the crystal survives to each temperature, and leave out anharmonicity and thermal expansion.", "An instability between the calculated wavevectors could be missed, as could a weak one to a uniform strain.", "The Debye temperature is that of a Debye spectrum with the same mean frequency, and can lie far from the usual one, which rests on the sound waves.", "The dispersion's lines are in the reciprocal axes of the conventional cell, and run from Γ up to the wave that doubles the primitive cell. A point with * is interpolated, which is least sure for the lowest branches, and can make a real mode imaginary. At ζ = 0 the longitudinal modes have their shift for that direction.", "Wavevectors q are in the reciprocal axes of the conventional cell.", "The remaining notes are on the crystal's structure and ground state.", "A measured crystal that otherwise matches it is reported with a distortion to a lower symmetry, which the calculated one lacks.", "The gap in r²SCAN is typically 20 to 30% too narrow, by our tests."], "caution": "The crystal's structure or ground state is in some doubt; see the notes after the results.", "values": {"has_imaginary_modes": false, "highest_frequency_cm-1": 709, "optical_frequencies_at_gamma_cm-1": [69, 74, 82, 98, 107, 108, 115, 121, 121, 123, 125, 125, 139, 144, 151, 170, 173, 178, 184, 186, 188, 188, 194, 198, 198, 208, 218, 229, 243, 252, 261, 265, 269, 270, 272, 276, 280, 283, 286, 297, 303, 307, 314, 315, 317, 324, 325, 326, 331, 331, 332, 347, 349, 351, 354, 368, 374, 388, 404, 428, 432, 433, 437, 451, 475, 514, 515, 516, 516, 519, 520, 573, 611, 631, 632, 646, 652, 653, 659, 660, 666], "highest_longitudinal_frequency_at_gamma_cm-1": 709, "frequencies_at_zone_boundary_cm-1": {"q = (1/2, 0, 0)": [41, 41, 45, 45, 80, 80, 95, 95, 103, 103, 124, 124, 126, 126, 135, 135, 142, 142, 172, 172, 175, 175, 190, 190, 199, 199, 202, 202, 222, 222, 235, 235, 257, 257, 269, 269, 270, 270, 278, 278, 289, 289, 300, 300, 310, 310, 318, 318, 326, 326, 330, 330, 340, 340, 348, 348, 364, 364, 381, 381, 403, 403, 431, 431, 446, 446, 476, 476, 515, 515, 516, 516, 519, 519, 616, 616, 643, 643, 652, 652, 659, 659, 663, 663], "q = (0, 1/2, 0)": [70, 70, 77, 77, 96, 96, 98, 98, 105, 105, 112, 112, 130, 130, 145, 145, 152, 152, 167, 167, 179, 179, 180, 180, 190, 190, 206, 206, 236, 236, 240, 240, 251, 251, 257, 257, 276, 276, 283, 283, 292, 292, 299, 299, 303, 303, 306, 306, 324, 324, 327, 327, 333, 333, 345, 345, 359, 359, 387, 387, 421, 421, 431, 431, 439, 439, 445, 445, 517, 517, 518, 518, 582, 582, 602, 602, 636, 636, 652, 652, 657, 657, 657, 657], "q = (1/2, 1/2, 0)": [72, 72, 72, 72, 90, 90, 90, 90, 113, 113, 113, 113, 139, 139, 139, 139, 157, 157, 157, 157, 180, 180, 180, 180, 199, 199, 199, 199, 238, 238, 238, 238, 255, 255, 255, 255, 279, 279, 279, 279, 295, 295, 295, 295, 305, 305, 305, 305, 326, 326, 326, 326, 337, 337, 337, 337, 373, 373, 373, 373, 427, 427, 427, 427, 442, 442, 442, 442, 518, 518, 518, 518, 590, 590, 590, 590, 646, 646, 646, 646, 657, 657, 657, 657], "q = (1/2, 0, 1/2)": [73, 73, 77, 77, 93, 93, 94, 94, 103, 103, 105, 105, 130, 130, 130, 130, 148, 148, 162, 162, 170, 170, 175, 175, 190, 190, 205, 205, 221, 221, 244, 244, 248, 248, 263, 263, 263, 263, 273, 273, 286, 286, 290, 290, 294, 294, 318, 318, 319, 319, 322, 322, 334, 334, 353, 353, 373, 373, 379, 379, 409, 409, 417, 417, 460, 460, 482, 482, 515, 515, 516, 516, 538, 538, 571, 571, 620, 620, 625, 625, 682, 682, 699, 699], "q = (1/2, 1/2, 1/2)": [77, 77, 77, 77, 96, 96, 96, 96, 118, 118, 118, 118, 141, 141, 141, 141, 162, 162, 162, 162, 170, 170, 170, 170, 198, 198, 198, 198, 225, 225, 225, 225, 255, 255, 255, 255, 265, 265, 265, 265, 284, 284, 284, 284, 305, 305, 305, 305, 327, 327, 327, 327, 352, 352, 352, 352, 363, 363, 363, 363, 420, 420, 420, 420, 456, 456, 456, 456, 529, 529, 529, 529, 567, 567, 567, 567, 616, 616, 616, 616, 687, 687, 687, 687], "q = (0, 1/2, 1/2)": [81, 81, 85, 85, 94, 94, 102, 102, 106, 106, 121, 121, 135, 135, 137, 137, 161, 161, 162, 162, 168, 168, 178, 178, 196, 196, 202, 202, 224, 224, 226, 226, 252, 252, 257, 257, 262, 262, 270, 270, 283, 283, 286, 286, 302, 302, 308, 308, 320, 320, 338, 338, 351, 351, 351, 351, 360, 360, 363, 363, 418, 418, 424, 424, 451, 451, 460, 460, 528, 528, 530, 530, 557, 557, 578, 578, 610, 610, 621, 621, 686, 686, 688, 688], "q = (0, 0, 1/2)": [82, 82, 86, 86, 86, 86, 90, 90, 96, 96, 104, 104, 124, 124, 133, 133, 150, 150, 165, 165, 165, 165, 176, 176, 194, 194, 203, 203, 225, 225, 243, 243, 248, 248, 262, 262, 265, 265, 269, 269, 286, 286, 294, 294, 295, 295, 312, 312, 319, 319, 327, 327, 334, 334, 353, 353, 368, 368, 379, 379, 409, 409, 422, 422, 457, 457, 483, 483, 515, 515, 516, 516, 534, 534, 577, 577, 616, 616, 626, 626, 682, 682, 700, 700]}, "dispersion_cm-1": {"(ζ, 0, 0)": {"ζ = 0": [0, 0, 0, 69, 73, 82, 99, 107, 108, 115, 121, 121, 123, 125, 125, 139, 144, 151, 170, 173, 178, 184, 186, 188, 194, 198, 198, 201, 208, 229, 237, 243, 252, 261, 265, 269, 270, 272, 276, 280, 283, 286, 297, 303, 312, 314, 315, 324, 325, 326, 330, 331, 332, 347, 349, 351, 354, 368, 374, 386, 404, 407, 428, 433, 437, 451, 475, 477, 514, 515, 516, 516, 519, 520, 611, 628, 631, 646, 652, 652, 659, 660, 660, 666], "ζ = 1/4*": [21, 23, 39, 58, 69, 83, 104, 105, 107, 111, 113, 124, 124, 129, 129, 133, 142, 148, 169, 173, 176, 180, 188, 189, 197, 199, 201, 203, 209, 231, 233, 240, 254, 260, 266, 269, 270, 271, 276, 280, 285, 290, 294, 306, 308, 313, 316, 321, 326, 328, 328, 331, 335, 346, 348, 349, 359, 367, 376, 385, 403, 405, 429, 432, 440, 450, 475, 476, 514, 515, 515, 516, 519, 519, 612, 622, 637, 646, 652, 652, 659, 659, 661, 665], "ζ = 1/2": [41, 41, 45, 45, 80, 80, 95, 95, 103, 103, 124, 124, 126, 126, 135, 135, 142, 142, 172, 172, 175, 175, 190, 190, 199, 199, 202, 202, 222, 222, 235, 235, 257, 257, 269, 269, 270, 270, 278, 278, 289, 289, 300, 300, 310, 310, 318, 318, 326, 326, 330, 330, 340, 340, 348, 348, 364, 364, 381, 381, 403, 403, 431, 431, 446, 446, 476, 476, 515, 515, 516, 516, 519, 519, 616, 616, 643, 643, 652, 652, 659, 659, 663, 663]}, "(0, ζ, 0)": {"ζ = 0": [0, 0, 0, 69, 73, 82, 99, 107, 108, 115, 121, 121, 125, 125, 132, 139, 144, 157, 170, 173, 178, 184, 186, 188, 188, 194, 198, 198, 208, 218, 229, 247, 252, 261, 265, 269, 270, 272, 276, 280, 283, 286, 297, 304, 307, 314, 317, 324, 325, 326, 331, 331, 332, 347, 348, 351, 354, 368, 374, 388, 404, 428, 428, 432, 433, 437, 451, 475, 514, 516, 516, 519, 520, 573, 611, 631, 632, 636, 646, 652, 653, 659, 660, 666], "ζ = 1/4*": [37, 38, 71, 83, 84, 88, 95, 96, 100, 114, 114, 116, 131, 131, 135, 149, 154, 160, 168, 171, 171, 173, 174, 186, 187, 193, 198, 216, 216, 219, 238, 248, 254, 261, 264, 266, 269, 271, 279, 281, 283, 290, 297, 301, 307, 311, 314, 317, 322, 323, 325, 330, 331, 342, 342, 353, 358, 367, 374, 391, 412, 425, 427, 436, 437, 438, 448, 455, 516, 516, 518, 519, 546, 582, 605, 622, 633, 638, 646, 654, 654, 657, 659, 663], "ζ = 1/2": [70, 70, 77, 77, 96, 96, 98, 98, 105, 105, 112, 112, 130, 130, 145, 145, 152, 152, 167, 167, 179, 179, 180, 180, 190, 190, 206, 206, 236, 236, 240, 240, 251, 251, 257, 257, 276, 276, 283, 283, 292, 292, 299, 299, 303, 303, 306, 306, 324, 324, 327, 327, 333, 333, 345, 345, 359, 359, 387, 387, 421, 421, 431, 431, 439, 439, 445, 445, 517, 517, 518, 518, 582, 582, 602, 602, 636, 636, 652, 652, 657, 657, 657, 657]}, "(0, 0, ζ)": {"ζ = 0": [0, 0, 0, 69, 73, 82, 99, 107, 108, 115, 121, 121, 123, 125, 132, 139, 144, 151, 173, 173, 178, 184, 186, 188, 188, 194, 198, 198, 208, 218, 229, 243, 252, 261, 265, 269, 272, 276, 277, 280, 283, 297, 297, 303, 307, 314, 315, 317, 324, 325, 331, 331, 332, 339, 347, 349, 351, 361, 368, 388, 391, 428, 432, 433, 437, 451, 475, 499, 514, 515, 516, 516, 519, 520, 573, 618, 631, 632, 646, 653, 659, 660, 666, 709], "ζ = 1/4*": [48, 50, 77, 77, 78, 88, 92, 102, 103, 104, 120, 122, 125, 127, 136, 138, 139, 157, 158, 164, 165, 173, 176, 180, 184, 196, 197, 208, 211, 230, 236, 248, 251, 259, 265, 267, 269, 271, 276, 277, 287, 288, 294, 297, 298, 305, 312, 317, 317, 321, 324, 332, 334, 342, 349, 353, 360, 363, 364, 376, 407, 421, 424, 430, 448, 459, 477, 492, 515, 515, 516, 516, 525, 527, 570, 611, 614, 625, 632, 635, 670, 676, 685, 707], "ζ = 1/2": [82, 82, 86, 86, 86, 86, 90, 90, 96, 96, 104, 104, 124, 124, 133, 133, 150, 150, 165, 165, 165, 165, 176, 176, 194, 194, 203, 203, 225, 225, 243, 243, 248, 248, 262, 262, 265, 265, 269, 269, 286, 286, 294, 294, 295, 295, 312, 312, 319, 319, 327, 327, 334, 334, 353, 353, 368, 368, 379, 379, 409, 409, 422, 422, 457, 457, 483, 483, 515, 515, 516, 516, 534, 534, 577, 577, 616, 616, 626, 626, 682, 682, 700, 700]}}, "density_of_states": {"bin_width_cm-1": 40, "percent_of_modes": [0, 3, 10, 8, 10, 5, 10, 11, 9, 4, 5, 4, 3, 4, 2, 5, 3, 2]}, "mean_frequency_cm-1": 315, "mean_frequency_by_element_cm-1": {"Ca": 235, "La": 133, "Ga": 247, "O": 397}, "debye_temperature_of_the_mean_frequency_K": 604, "widest_gap_cm-1": 15, "branch_groups": [{"branches": 68, "range_cm-1": [0, 499], "kinetic_energy_percent": {"O": 50, "La": 18, "Ca": 17, "Ga": 15}}, {"branches": 16, "range_cm-1": [514, 709], "kinetic_energy_percent": {"O": 89, "Ga": 10}}], "zero_point_energy_meV_per_atom": 58.5, "vibrational_free_energy_meV_per_atom": {"50 K": 58, "100 K": 57, "200 K": 46, "298 K": 28, "600 K": -66, "1000 K": -247}, "vibrational_entropy_J_per_K_mol_atoms": {"50 K": 1.4, "100 K": 5.4, "200 K": 14.2, "298 K": 21.6, "600 K": 37.1, "1000 K": 49.3}, "isochoric_heat_capacity_J_per_K_mol_atoms": {"50 K": 3.2, "100 K": 8.9, "200 K": 16.5, "298 K": 20.1, "600 K": 23.5, "1000 K": 24.4}, "isochoric_specific_heat_at_298_K_J_per_g_K": 0.451, "mean_on_site_force_constant_N_per_m": {"Ca": 148, "La": 185, "Ga": 360, "O": 172}, "rms_displacement_along_one_axis_at_298_K_Å": {"Ca": 0.08, "La": 0.074, "Ga": 0.074, "O": 0.086}, "rms_displacement_along_one_axis_at_0_K_Å": {"Ca": 0.046, "La": 0.033, "Ga": 0.038, "O": 0.058}, "rms_displacement_by_axis_at_298_K_Å": {"Ca": {"a": 0.086, "b": 0.076, "c": 0.079}, "La": {"a": 0.07, "b": 0.073, "c": 0.078}, "Ga": {"a": 0.078, "b": 0.079, "c": 0.065}, "O": {"a": 0.089, "b": 0.087, "c": 0.083}}}, "structure": {"cell": {"a": 11.805, "b": 6.864, "c": 5.343}, "sites": [["Ca", "4a", 0, 0, 0], ["La", "4c", 0.2201, 0.25, 0.4874], ["Ga", "4c", 0.4107, 0.25, 0.9315], ["O", "4c", 0.0521, 0.25, 0.7263], ["O", "4c", 0.4098, 0.25, 0.271], ["O", "8d", 0.1611, 0.54, 0.2704]], "relaxed_in": "r²SCAN", "starting_structure": "a measured one from the Crystallography Open Database"}, "ground_state": {"method": "r²SCAN", "program": "dft", "energy_above_hull_meV_per_atom": 0, "magnetic_order": "none"}, "notes_on_the_results": {"notes": ["The zone's boundary is listed only where a wave doubles the cell. The softest mode there has 48% of its kinetic energy on La, 22% on Ga, 18% on O and 11% on Ca, and moves the atoms mostly along b.", "The remaining notes are on the crystal's structure and ground state.", "The crystal's relaxation began in space group Pna2_1 with 28 atoms in the primitive cell, and ended within 0.03 Å of the higher symmetry of space group Pnma.", "Learned potentials relaxed some other structures of this formula and put them higher, and DFT didn't calculate them, so one may still be lower."]}, "run_times": {"this_property": ["r²SCAN single point (28 atoms, 32 k-points): 30 s on 4 vCPUs (AMD EPYC).", "r²SCAN single point, 112 runs: from 13 s (28 atoms, 32 k-points) to 59 s (56 atoms, 16 k-points) on 16 vCPUs (AMD EPYC), summing to 62 min.", "r²SCAN DFPT permittivity and Born charges with their ground state (28 atoms, 24 k-points, further k-points of its own for the field's response): 33 s on 16 vCPUs (AMD EPYC).", "phonopy, phonon spectrum and thermal properties from given force constants (28 atoms): 5 s on 4 vCPUs (AMD EPYC).", "phonopy, phonon density of states from given force constants (28 atoms): 3 s on 4 vCPUs (AMD EPYC).", "phonopy, phonon dispersion from given force constants (28 atoms): 2 s on 4 vCPUs (AMD EPYC).", "Together these used 17 vCPU-hours."]}}